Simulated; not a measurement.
{"formula": "Rb3AuSn4", "space_group": "Pmmn", "property": "dielectric response", "method": {"name": "r²SCAN perturbation theory, at 0 K", "program": "dft", "known_error": "In our tests against measurements, in r²SCAN, electronic permittivities over 5, in transition metals' compounds, were typically 16% too high (12 crystals), and static ones under 20 in those compounds were 13% off (10, mostly measured at room temperature)."}, "notes": ["In our tests on crystals that have gaps under 1.5 eV and no Pb or Bi, the electronic permittivity was up to 40% off.", "The indices and the reflectance, at normal incidence, hold well below the gap and above the vibrations, and the polarisability is by Clausius and Mossotti's relation. A single permittivity is a mean over directions, and the single index and the reflectance follow from the mean electronic permittivity. The principal indices are listed lowest first, and the birefringence is their spread.", "Tensors have x along a and y in the plane of a and b, and a Born tensor is that of the atom at its site's listed position, with a row for each direction of the field. An element's sites are numbered in the structure's order.", "The listed frequencies are harmonic, at Γ and transverse, with each degenerate set given once. Stability away from Γ wasn't calculated.", "The values leave out spin–orbit coupling.", "The remaining notes are on the crystal's structure and ground state.", "In an intermetallic compound, boride, carbide or silicide of a transition metal, the gap in r²SCAN can be too wide as well as too narrow."], "caution": "Some of these results are doubtful; see the notes after them.", "values": {"static_permittivity": 13.4, "electronic_permittivity": 9.79, "ionic_permittivity": 3.56, "refractive_index": 3.13, "principal_refractive_indices": [2.43, 2.839, 3.924], "birefringence": 1.494, "reflectance_below_the_gap": 0.266, "electronic_polarisability_Å3_per_formula_unit": 56.6, "static_permittivity_tensor": [[11.7, 0, 0], [0, 10.7, 0], [0, 0, 17.7]], "electronic_permittivity_tensor": [[8.06, 0, 0], [0, 5.9, 0], [0, 0, 15.4]], "born_charges_e": [{"site": "Rb1", "mean": 1.39, "tensor": [[1.83, 0, 0], [0, 0.93, 0], [0, 0, 1.42]]}, {"site": "Rb2", "mean": 1.09, "tensor": [[0.96, 0, 0], [0, 1.47, 0.05], [0, 0.18, 0.83]]}, {"site": "Au", "mean": -0.05, "tensor": [[-0.76, 0, 0], [0, -0.65, 0], [0, 0, 1.25]]}, {"site": "Sn1", "mean": -0.82, "tensor": [[-0.48, 0, 0], [0, -1.03, 0.03], [0, -0.38, -0.96]]}, {"site": "Sn2", "mean": -0.93, "tensor": [[-1.01, 0, 0.27], [0, -0.58, 0], [-0.55, 0, -1.21]]}], "infrared_active_frequencies_cm-1": [31, 41, 48, 53, 57, 62, 64, 66, 84, 87, 91, 97, 98, 137, 140, 143, 150, 183], "permittivity_that_each_adds": [1.09, 0.3, 0.04, 0.03, 0.0, 0.32, 0.11, 0.85, 0.46, 0.02, 0.02, 0.01, 0.3, 0.0, 0.0, 0.0, 0.01, 0.0], "other_optical_frequencies_cm-1": [20, 23, 27, 31, 33, 39, 42, 44, 55, 57, 59, 59, 60, 66, 69, 76, 78, 90, 95, 98, 115, 117, 138, 140, 143, 150, 183], "highest_polar_longitudinal_frequency_cm-1": 183}, "structure": {"origin_choice": 2, "cell": {"a": 7.263, "b": 13.219, "c": 6.625}, "sites": [["Rb", "2a", 0.25, 0.25, 0.0577], ["Rb", "4e", 0.25, 0.0075, 0.669], ["Au", "2b", 0.25, 0.75, 0.8137], ["Sn", "4e", 0.25, 0.6328, 0.1658], ["Sn", "4f", 0.5358, 0.25, 0.5394]], "relaxed_in": "r²SCAN", "starting_structure": "a calculated one from the Materials Project"}, "ground_state": {"method": "r²SCAN", "program": "dft", "energy_above_hull_meV_per_atom": 0, "magnetic_order": "none"}, "notes_on_the_results": {"notes": ["The k-mesh may be coarse for the vibrations. It wasn't refined further, since a small error in their forces would change the static permittivity by under 4%.", "The least direct gap is only 1.01 eV in r²SCAN, whose gaps are usually too narrow, so the electronic permittivity and the figures that grow with it may be too large. In our tests r²SCAN's ε∞ was 7% above measurement in GaAs, but 29% in Cu₂O, whose band edge has d states.", "Of the 3.56 that the ions add to the mean permittivity, 1.09 comes from the vibration at 31 cm⁻¹ (kinetic energy 89% Rb), 0.85 from that at 66 cm⁻¹ (82% Rb and 16% Sn) and 0.46 from that at 84 cm⁻¹ (74% Rb and 26% Sn). The polar vibrations' mean frequency, weighted by what each adds and taken over inverse squares, is 45 cm⁻¹.", "The lowest optical vibration's kinetic energy is 52% Sn, 34% Au and 14% Rb, and the highest one's 99% Sn.", "The lowest vibration at Γ, at 20 cm⁻¹, is too near zero to tell whether the crystal would distort.", "The structure's symmetry forbids piezoelectricity."]}, "run_times": {"this_property": ["r²SCAN DFPT Γ-point phonons, permittivity and Born charges with their ground state (16 atoms, 48 k-points, 168-point k-mesh for the density and further k-points of its own for the field's response): 8.2 min on 16 vCPUs (Intel Xeon)."]}}